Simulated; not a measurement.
{"material": "amorphous Si₇₂Ca₁₇Y₁₁ oxide", "nominal_atomic_percent": {"Ca": 6.13, "O": 63.96, "Si": 25.95, "Y": 3.96}, "how_its_cells_were_made": "The learned potential PET-MAD-S 1.6 cooled 6 melts of about 100 atoms (starting temperature 4100 to 4500 K) at 89 to 98 K/ps, with its pressure corrected to DFT's, to 45% of their starting temperature, and then to 300 K in a few ps. VASP, in r²SCAN+rVV10 without spin, then relaxed each glass's atoms and volume at 0 K. Springs kept the hot anions from pairing. So fast a quench leaves more disorder than a real glass has, and the composition may really crystallise or unmix.", "cell": "Number 3 of 6. One cell's values scatter about the glass's.", "atoms_in_the_cell": {"Ca": 6, "O": 64, "Si": 26, "Y": 4}, "structure": {"method": "A learned potential's quench, last relaxed in r²SCAN+rVV10 by our DFT code.", "cubic_cell_side_angstrom": 11.003, "positions_angstrom": {"Ca": [[10.92, 6.71, 7.68], [9.36, 6.08, 10.69], [4.83, 2.1, 1.08], [6.47, 7.93, 10.26], [0.49, 8.08, 2.44], [10.79, 3.83, 4.46]], "O": [[9.03, 6.95, 3.25], [4.33, 4.75, 3.11], [2.53, 5.89, 0.41], [3.94, 6.7, 9.3], [1.13, 9.85, 9.35], [6.85, 5.53, 3.44], [0.56, 1.41, 9.81], [0.02, 6.09, 1.21], [2.15, 0.69, 5.53], [2.76, 9.23, 5.29], [2.47, 4.03, 4.9], [10.05, 2.04, 5.63], [11.0, 7.5, 9.75], [8.78, 5.18, 5.24], [5.05, 5.37, 0.32], [7.08, 5.78, 9.71], [5.29, 0.1, 2.15], [2.95, 0.73, 8.1], [4.97, 4.36, 8.94], [4.53, 7.91, 0.47], [8.94, 7.58, 7.29], [1.69, 1.17, 1.05], [2.98, 2.54, 2.75], [7.63, 0.98, 8.98], [6.45, 1.78, 6.67], [9.71, 10.54, 9.17], [3.04, 5.28, 7.27], [4.05, 0.01, 10.56], [5.09, 1.44, 4.38], [2.42, 10.97, 3.13], [5.56, 6.24, 7.21], [7.51, 3.44, 8.32], [1.36, 2.64, 7.02], [0.37, 9.91, 4.26], [7.94, 7.42, 0.87], [9.97, 2.61, 8.19], [5.75, 10.06, 4.6], [1.05, 3.69, 0.29], [8.84, 9.43, 2.34], [7.57, 0.75, 3.56], [0.39, 1.82, 3.33], [4.75, 7.6, 4.68], [6.31, 3.11, 2.51], [7.02, 8.11, 5.83], [7.85, 9.97, 10.78], [1.66, 4.77, 2.63], [6.7, 8.21, 3.12], [7.43, 9.42, 8.24], [9.43, 5.17, 8.42], [8.82, 10.06, 6.0], [3.04, 2.36, 10.19], [9.19, 0.8, 1.17], [10.43, 9.46, 0.46], [1.76, 8.66, 0.58], [2.75, 8.18, 2.94], [5.8, 3.82, 5.11], [9.12, 4.26, 2.8], [0.2, 0.44, 7.38], [9.17, 3.68, 10.55], [5.23, 1.74, 8.97], [3.94, 2.47, 6.46], [2.39, 6.64, 5.07], [6.5, 3.27, 10.9], [0.58, 5.22, 6.17]], "Si": [[9.09, 10.25, 0.91], [2.14, 5.28, 5.93], [0.21, 0.08, 8.95], [9.06, 3.69, 8.95], [8.13, 8.88, 6.77], [1.27, 5.14, 1.06], [3.82, 1.1, 9.42], [4.39, 5.65, 8.11], [5.85, 4.26, 3.51], [3.19, 7.89, 4.45], [6.07, 8.5, 4.57], [2.61, 1.61, 6.77], [10.85, 1.99, 7.01], [8.46, 5.45, 3.7], [0.6, 8.78, 10.48], [1.75, 1.4, 2.65], [6.01, 4.65, 10.2], [1.87, 10.4, 4.61], [1.53, 2.21, 10.81], [6.02, 0.33, 3.59], [2.91, 4.05, 3.35], [8.13, 10.5, 9.24], [6.65, 2.03, 8.26], [5.33, 2.36, 5.65], [3.93, 6.5, 10.94], [8.08, 7.95, 2.35]], "Y": [[8.23, 2.79, 1.35], [3.58, 9.66, 1.32], [7.63, 5.74, 7.08], [9.55, 0.27, 4.36]]}}, "density": {"method": "The volume that VASP's r²SCAN+rVV10 gave after the learned potential's quench.", "known_error": "It was 4% from the measured density (root mean square) in 45 oxide glasses and dense films.", "g_per_cm3": 2.93}, "thermal_conductivity": {"method": "Calculated by the harmonic theory of Allen and Feldman, in r²SCAN+rVV10 without spin, by our plane-wave PAW DFT code. That relaxed the cell's atoms again at its volume, to 0.003 eV/Å, and found its force constants by perturbation theory, at 500 eV and Γ. They were interpolated to 4×4×4 wavevectors, with the long-ranged forces of the Born charges. A mode's diffusivity sums its couplings to the others by the heat flux, and we gave that sum's delta function a Gaussian's standard deviation of 1.4 meV, which is four spacings of the lower half of the modes. The modes have Bose–Einstein statistics, and the structure is frozen at every temperature. Anharmonicity, the long free paths of sound waves, any electrons' heat and a film's interfaces are left out.", "known_error": "It usually reads low, and it failed its check on films. For about 55 bulk oxide glasses at room temperature, it gave a median 0.8 of the measured value, and 0.65 to 1.1 for eight in ten. About a quarter of those were measured as diffusivities, which we multiplied by our own heat capacities. For 19 oxide and nitride films the median was 0.8 too, but that range was 0.5 to 1.6, and it predicted the changes between one laboratory's films no better than assuming none. In–Zn and In–Ga–Zn oxides read 0.45 to 0.75, and no oxide of Hf or Zr could be checked. Other temperatures are nearly unchecked, and the cold values can be much lower still, as Si₃N₄'s was at 100 K.", "at_300_k_w_per_m_k": 0.858, "along_x_y_and_z_at_300_k_w_per_m_k": [0.81, 0.822, 0.943], "by_temperature_w_per_m_k": {"100 K": 0.442, "150 K": 0.606, "200 K": 0.719, "250 K": 0.798, "300 K": 0.858, "400 K": 0.94, "500 K": 0.992, "600 K": 1.03}}, "dielectric_response": {"method": "Perturbation theory in r²SCAN+rVV10 by our DFT code, on a shifted 2×2×2 mesh, with the ions' part from the harmonic modes at Γ. One soft mode can dominate that part in a cell.", "known_error": "These weren't themselves checked against measurements. In 356 oxide cells both constants were a median 2% above those of a method in VASP, whose static constant erred by about 25% against measured oxides. That one was 1.6 to 1.8 times too high for five of nine films with much La or Zr, and only 0.4 to 0.6 of the four highest measured constants, those of Nb₂O₅, SrTa₂O₆, LaLuO₃ and a bismuth borate.", "electronic_dielectric_constant": 2.61, "static_dielectric_constant": 6.94, "mean_born_charges_e": {"Ca": 2.35, "O": -1.77, "Si": 3.24, "Y": 3.66}}, "run_times": ["r²SCAN+rVV10 relaxation, perturbation theory with a field and Allen–Feldman sums in our DFT code (100 atoms): 436 s on 16 vCPUs (AMD EPYC)."]}